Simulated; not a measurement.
{"subject": "Segregation of Mo to the coincidence interface of Rh(111) with Ti-terminated TiN(111)", "series": ["Guests at the coincidence interface of Rh(111) with Ti-terminated TiN(111), in which the guest changes", "Mo at the interfaces of Rh (fcc), in which the other material or the faces that meet changes"], "method": "Plane-wave PAW r²SCAN, at a cutoff of 510 eV, with no spin–orbit coupling, zero-point energy or entropy. The periodic cell has 187 sites and one guest for every 1.00 nm² of the interface, 10.7 Å from its images. Its size is fixed, and its second interface, whose atoms are held, is 13.2 Å away across the Rh. The learned potential PET-MAD proposed forms at the interface from 27 starts. r²SCAN relaxed 7 of those forms, mostly the likeliest to be lowest. The perfect crystal, in a cell of 108 sites, was searched likewise. The starts had the guest both on sites and in holes, and an atom that it replaces goes to the perfect crystal. A guest beside a vacancy wasn't tried, and a large one may lie lower there. Nor was it tried on the sites of the TiN or inside that, where it may lie lower. Relaxations ran to 0.015 eV/Å, looser than the program's default, on 4 k-points with a Gaussian smearing of 0.25 eV. Each energy is a single point on 25 k-points, at a smearing of 0.15 eV, with a search for lower electronic states, extrapolated to no smearing. In those the program solves a few k-points and interpolates to the rest, which isn't its default, and the search's trials take a coarser mesh. The other cells' meshes are about as dense. The other methods are such single points on r²SCAN's lowest structures, scaled to their own volume of Rh: PBEsol (480 eV, lengths × 0.9943) and RPBE (480 eV, lengths × 1.0142). Neighbours are an element's atoms up to 1.25 times as far as its nearest. A segregation energy is a form's energy less that of the guest's lowest form in the perfect crystal, so a negative one means that the interface binds it. Whether the guest would dissolve or precipitate isn't tested.", "known_errors": "In our tests on 6 cases at interfaces, twice the area moved the lowest segregation energy by 0.04 eV on average (8% of the mean size, and at most 0.11 eV), and the change in the work of separation by 0.07 eV on average (8% of the mean size, and at most 0.18 eV). Harder searches on other potentials found a form over 0.05 eV lower, in the bulk or at the interface, in none of 20 random cases, and on the faces in 4 of 20. None of those tests had a compound wire or SiO2. ", "lab_check": "Too few measurements could be compared to pass or fail our segregation energies at interfaces. Against the only one, a loosely measured enthalpy at Al's interface with Al₂O₃, r²SCAN bound the guest too weakly, by 57% of the measured size.", "clean_interface": {"method": "r²SCAN", "surface_cells_of_wire_and_partner": [16, 13], "angle_between_their_shortest_lattice_vectors_deg": 13.9, "wire_strain_percent": 0, "partner_principal_strains_percent": [-0.4, -0.4], "wire_thickness_A": 13.2, "partner_thickness_A": 9.4, "wire_atoms_in_a_full_layer": 16, "wire_atoms_added_at_the_interface": 0, "wires_outer_layers": [{"atoms": 16, "spacing_from_the_partners_first_layer_A": 2.15}], "pairs_across_the_interface": {"Rh-N": {"shortest_A": 3.32}, "Rh-Ti": {"shortest_A": 2.34, "within_3.62_A": {"pairs_per_nm2": 54.0, "mean_A": 2.91}}}, "work_of_separation_J_m2": 5.56, "work_of_parting_one_layer_within_the_wire_J_m2": 3.4, "found_by": "learned potentials' searches over translations and the number of the wire's atoms, with the lowest forms relaxed in r²SCAN. The orientation and termination were chosen, and the interface was kept sharp."}, "in_the_perfect_crystal": [{"form": "in place of Rh", "r²SCAN": {"site_without_the_guest": {"neighbours": "12 Rh at a mean 2.69 Å", "Voronoi_volume_A3": 13.7}, "guest_to_neighbours_A": {"Rh": [2.67, 2.67, 2.67, 2.67, 2.67, 2.67, 2.67, 2.67, 2.67, 2.67, 2.67, 2.67]}, "guest_Voronoi_volume_A3": 13.5, "largest_move_of_the_host_A": 0.03, "guest_Bader_charge_e": 1.08, "guest_Hirshfeld_moment_muB": 0.0}, "PBEsol": {"guest_Hirshfeld_moment_muB": 0.0}, "RPBE": {"guest_Hirshfeld_moment_muB": 0.0}}], "at_the_interface": [{"form": "in place of Rh, 3.3 Å from the plane", "such_places_per_nm2": 3.0, "r²SCAN": {"site_without_the_guest": {"neighbours": "12 Rh at a mean 2.70 Å", "Voronoi_volume_A3": 13.9}, "guest_to_neighbours_A": {"Rh": [2.63, 2.64, 2.65, 2.65, 2.66, 2.66, 2.66, 2.68, 2.68, 2.73, 2.77, 2.79]}, "guest_Voronoi_volume_A3": 13.7, "largest_move_of_the_host_A": 0.03, "guest_Bader_charge_e": 1.05, "guest_Hirshfeld_moment_muB": 0.0, "segregation_energy_eV": 0.23}, "PBEsol": {"guest_Hirshfeld_moment_muB": 0.0}, "RPBE": {"guest_Hirshfeld_moment_muB": 0.0}}, {"form": "in place of Rh, 3.3 Å from the plane", "such_places_per_nm2": 3.0, "r²SCAN": {"site_without_the_guest": {"neighbours": "12 Rh at a mean 2.71 Å", "Voronoi_volume_A3": 14.0}, "guest_to_neighbours_A": {"Rh": [2.64, 2.65, 2.66, 2.66, 2.66, 2.67, 2.68, 2.68, 2.71, 2.72, 2.77, 2.78]}, "guest_Voronoi_volume_A3": 13.7, "largest_move_of_the_host_A": 0.03, "guest_Bader_charge_e": 1.05, "guest_Hirshfeld_moment_muB": 0.0, "segregation_energy_eV": 0.24}}, {"form": "in place of Rh, 3.3 Å from the plane", "such_places_per_nm2": 3.0, "r²SCAN": {"site_without_the_guest": {"neighbours": "12 Rh at a mean 2.71 Å", "Voronoi_volume_A3": 14.0}, "guest_to_neighbours_A": {"Rh": [2.63, 2.65, 2.65, 2.66, 2.67, 2.67, 2.68, 2.7, 2.71, 2.73, 2.75, 2.77]}, "guest_Voronoi_volume_A3": 13.8, "largest_move_of_the_host_A": 0.03, "guest_Bader_charge_e": 1.04, "guest_Hirshfeld_moment_muB": 0.0, "segregation_energy_eV": 0.26}}, {"form": "in place of Rh, 3.4 Å from the plane", "such_places_per_nm2": 3.0, "r²SCAN": {"site_without_the_guest": {"neighbours": "12 Rh at a mean 2.70 Å", "Voronoi_volume_A3": 13.9}, "guest_to_neighbours_A": {"Rh": [2.62, 2.64, 2.65, 2.66, 2.66, 2.66, 2.67, 2.67, 2.7, 2.71, 2.75, 2.81]}, "guest_Voronoi_volume_A3": 13.6, "largest_move_of_the_host_A": 0.04, "guest_Bader_charge_e": 1.05, "guest_Hirshfeld_moment_muB": 0.0, "segregation_energy_eV": 0.28}}, {"form": "in place of Rh, 3.4 Å from the plane (the tightest site)", "such_places_per_nm2": 1.0, "r²SCAN": {"site_without_the_guest": {"neighbours": "12 Rh at a mean 2.68 Å", "Voronoi_volume_A3": 13.7}, "guest_to_neighbours_A": {"Rh": [2.63, 2.64, 2.64, 2.67, 2.67, 2.67, 2.68, 2.68, 2.68, 2.7, 2.7, 2.7]}, "guest_Voronoi_volume_A3": 13.5, "largest_move_of_the_host_A": 0.03, "guest_Bader_charge_e": 1.05, "guest_Hirshfeld_moment_muB": 0.0, "segregation_energy_eV": 0.28}}, {"form": "in place of Rh, 3.3 Å from the plane", "such_places_per_nm2": 3.0, "r²SCAN": {"site_without_the_guest": {"neighbours": "12 Rh at a mean 2.70 Å", "Voronoi_volume_A3": 13.9}, "guest_to_neighbours_A": {"Rh": [2.61, 2.65, 2.65, 2.66, 2.67, 2.67, 2.67, 2.7, 2.7, 2.71, 2.73, 2.75]}, "guest_Voronoi_volume_A3": 13.6, "largest_move_of_the_host_A": 0.04, "guest_Bader_charge_e": 1.05, "guest_Hirshfeld_moment_muB": 0.0, "segregation_energy_eV": 0.29}}, {"form": "in place of Rh, 1.1 Å from the plane (the roomiest site)", "such_places_per_nm2": 3.0, "r²SCAN": {"site_without_the_guest": {"neighbours": "2 Ti at a mean 2.62 Å, 9 Rh at a mean 2.71 Å and 2 N at a mean 3.71 Å", "Voronoi_volume_A3": 14.2}, "guest_to_neighbours_A": {"Rh": [2.54, 2.57, 2.6, 2.6, 2.63, 2.68, 2.68, 2.72, 2.79], "Ti": [2.7, 2.98, 3.33]}, "guest_Voronoi_volume_A3": 14.1, "largest_move_of_the_host_A": 0.07, "guest_Bader_charge_e": 0.62, "guest_Hirshfeld_moment_muB": 0.0, "segregation_energy_eV": 1.21}}], "lowest_form": {"segregation_energy_eV": {"r²SCAN": 0.23, "PBEsol": 0.16, "RPBE": 0.19}, "agreement": "The methods agree on the sign. In r²SCAN, PBEsol and RPBE the guest prefers the bulk. They span 0.07 eV, or 30% of the largest."}, "cohesion": {"method": "The cell is parted between its two materials by 13 Å of vacuum, with a dipole correction, and relaxed. The change in the work of separation is the guest's energy on the faces less that in its lowest form at the interface (Rice and Wang's measure), so a positive one strengthens it and a negative one embrittles it. This is ideal brittle parting, with no plasticity, and it matters only as far as the guest gathers there. r²SCAN relaxed 2 of the potential's forms on the faces. The two materials stay joined at the cell's second interface.", "lab_check": "This sort missed its lab check, of the sign of a guest's effect on adhesion. With the guest in the lowest form that counted on either face, r²SCAN (in some cases r²SCAN+rVV10) had the right sign in 12 of 13 cases where it lowers a measured adhesion, and in 6 of 11 where it raises one (3 of 11 before we found values on oxides' faces unsound, and stopped counting them). With the guest kept on the wire's face those were 9 of 13 and 9 of 11. Most of the measurements are loose, and a bare face can be far more reactive than a real one.", "doubts": ["Some of these results are doubtful; see the notes after them."], "with_the_guest_on_the_face_of_the_wire": {"form": "in place of Rh, 2.1 Å beneath the outermost plane of the face of Rh", "r²SCAN": {"site_without_the_guest": {"neighbours": "12 Rh at a mean 2.68 Å", "Voronoi_volume_A3": 13.6}, "guest_to_neighbours_A": {"Rh": [2.59, 2.59, 2.6, 2.66, 2.66, 2.66, 2.66, 2.66, 2.66, 2.73, 2.74, 2.74]}, "guest_Voronoi_volume_A3": 13.3, "largest_move_of_the_host_A": 0.03, "guest_Bader_charge_e": 1.13, "guest_Hirshfeld_moment_muB": 0.04, "change_in_work_function_eV": -0.04, "segregation_energy_eV": -0.31}, "PBEsol": {"guest_Hirshfeld_moment_muB": 0.0}, "RPBE": {"guest_Hirshfeld_moment_muB": 0.0}, "change_in_work_of_separation_eV_per_guest": {"r²SCAN": -0.54, "PBEsol": -0.45, "RPBE": -0.47}}, "with_the_guest_on_the_face_of_the_other_material": {"form": "added, 1.9 Å beyond the outermost plane of the face of TiN", "r²SCAN": {"guest_to_neighbours_A": {"Ti": [2.46, 2.48, 2.67]}, "largest_move_of_the_host_A": 0.08, "guest_Bader_charge_e": -0.87, "guest_Hirshfeld_moment_muB": 1.66, "change_in_work_function_eV": -0.4}, "PBEsol": {"guest_Hirshfeld_moment_muB": 0.69}, "RPBE": {"guest_Hirshfeld_moment_muB": 1.09}}, "notes_on_the_results": {"doubts": ["In r²SCAN, PBEsol and RPBE, on the faces, the cell without the guest is magnetic, and the guest can change its moments.", "The clean Rh parts more easily within itself, so this isn't where the joint would break, and its own atoms may also gain by staying on the other face."]}}, "structure": {"about": "The lowest form at the interface, relaxed in r²SCAN, in Å, from the guest outwards. The interface is normal to z.", "cell": [[10.749, 0.0, 0.0], [-5.375, 9.309, 0.0], [5.375, -3.103, 22.64]], "atoms": "Mo 0.00 0.00 0.00; Rh 1.30 0.76 -2.15; Rh 2.64 0.01 0.02; Rh 1.29 2.32 0.01; Rh -1.36 2.27 0.01; Rh -1.32 -2.31 0.00; Rh -0.01 -1.54 -2.17; Rh -1.36 0.75 -2.16; Rh -2.68 -0.02 0.02; Rh 1.35 -2.31 -0.01; Rh -1.29 -0.80 2.27; Rh -0.02 1.55 2.30; Rh 1.40 -0.81 2.28; Rh -0.04 3.10 -2.18; Rh 2.68 -1.56 -2.18; Rh 0.07 -3.14 2.16; Rh -2.71 -1.56 -2.18; Rh 2.63 1.62 2.29; Rh -2.76 1.48 2.29; Ti 0.34 -0.10 4.41; Rh 3.96 2.34 -0.01; Rh 4.00 0.77 -2.18; Rh -2.66 -3.03 2.27; Rh 2.65 3.10 -2.19; Rh -0.04 4.63 0.02; Rh 1.32 -0.78 -4.37; Rh -0.03 1.54 -4.38; Rh -1.37 -0.77 -4.37; Rh -2.72 3.07 -2.19; Rh 4.01 -2.35 0.03; Rh 1.32 -3.89 -2.20; Rh -1.41 3.81 2.28; Rh -4.07 2.28 -0.01; Rh -1.37 -3.88 -2.20; Rh -4.06 0.75 -2.19; Rh 4.01 -0.82 2.31; Rh 1.30 3.94 2.28; Rh -4.08 -0.77 2.32; Rh 2.72 -3.20 2.27; Ti -1.66 2.04 4.42; Ti -2.56 -0.83 4.41; Ti 1.21 2.70 4.42; Rh 5.33 -0.01 0.03; Ti -0.54 -2.96 4.41; Rh -2.72 4.60 -0.01; Rh 2.65 1.54 -4.40; Rh -0.02 -3.12 -4.38; Rh -2.73 1.55 -4.40; Ti 2.43 -2.24 4.41; Ti 3.28 0.55 4.40; N -0.88 -1.31 5.60; N -0.03 1.55 5.63; Rh 4.00 -0.79 -4.37; Rh 5.35 -1.56 -2.17; N 2.02 -0.58 5.60; Rh -1.36 3.86 -4.37; Rh 1.32 3.87 -4.37; Rh 4.00 -3.89 -2.17; Rh 2.67 -3.12 -4.36; Rh -2.71 -3.09 -4.36; Rh -4.11 3.81 2.15; Rh -4.06 -0.78 -4.37; Rh -5.50 1.54 2.26; N -2.90 0.83 5.61; Ti -4.54 1.30 4.41; Rh -0.01 -0.01 -6.58; Rh -5.41 3.09 -2.19; Rh 5.39 -3.09 2.31; N 1.18 -3.44 5.56; N 2.86 2.24 5.60; Ti 4.11 3.36 4.41; Ti -1.27 0.35 6.80; Ti 1.69 -5.08 4.41; N -2.09 3.71 5.60; Ti 0.79 -1.79 6.78; Rh -1.36 -2.30 -6.54; Ti 1.62 1.07 6.80; Rh 1.36 -2.36 -6.55; Rh 6.71 -2.32 0.03; Rh 2.67 -0.03 -6.58; Rh -4.06 3.86 -4.36; Rh 1.30 2.34 -6.58; Rh -1.38 2.30 -6.58; Ti 5.34 -1.56 4.43; Rh -2.74 0.00 -6.58; Rh -5.40 4.65 -0.05; Rh -5.42 1.54 -4.37; N -1.70 -4.22 5.55; N 4.08 -2.73 5.58; N 4.95 0.12 5.58; Ti -0.46 3.21 6.80; Ti -2.11 -2.52 6.79; Rh 5.36 -3.11 -4.37; Ti 4.54 -4.40 4.40; Ti 3.69 -1.07 6.80; Ti -3.33 2.50 6.79; N -4.96 2.99 5.55; Rh 6.68 -3.88 -2.18; Rh 4.03 -2.35 -6.56; Rh -4.06 -2.31 -6.56; Rh -0.02 4.66 -6.58; Rh -4.10 2.30 -6.55; N 0.38 -0.12 8.06; Rh -6.76 3.96 2.15; Ti -0.04 -4.66 6.76; Ti 2.86 -3.93 6.79; Ti 4.53 1.78 6.79; Rh -2.69 4.61 -6.54; N -2.51 -0.85 8.05; N -1.69 2.02 8.06; Rh -5.43 -0.02 -6.56; N -0.45 -2.99 8.03; N 1.20 2.74 8.06; N 2.44 -2.26 8.04; N 3.28 0.60 8.05; Rh -6.76 3.87 -4.36; Rh 0.07 -1.56 -8.82; Rh -1.34 0.75 -8.87; Rh 1.31 0.81 -8.87; N 6.99 -2.06 5.58; Rh 8.01 -4.63 -0.01; N -4.57 1.31 8.04; Rh -2.67 -1.50 -8.84; Ti 7.38 -3.74 4.41; Rh 2.69 -1.63 -8.84; Rh -0.07 3.08 -8.87; Ti -0.85 -1.33 9.30; Ti -0.03 1.55 9.33; Ti 5.74 -3.23 6.80; Ti 6.59 -0.37 6.81; Ti 2.05 -0.59 9.30; Rh -5.40 4.65 -6.51; N 4.11 3.45 8.03; N 1.62 -5.13 8.03; N 6.16 -4.92 5.61; Rh -6.79 2.31 -6.55; Rh -2.77 3.00 -8.82; N 5.34 -1.56 8.04; Ti -2.92 0.81 9.30; Rh -4.15 0.78 -8.84; Ti 1.20 -3.46 9.29; Ti 2.87 2.27 9.30; N 4.50 -4.42 8.05; Rh -1.36 5.35 -8.84; Rh -5.41 -1.56 -8.86; Ti 4.09 -2.74 9.28; Ti 4.94 0.12 9.28; N -1.24 0.32 10.53; N 0.81 -1.81 10.49; N 1.63 1.11 10.53; Rh -5.49 3.12 -8.71; Ti -4.99 2.98 9.29; N -2.09 -2.53 10.48; Rh -4.04 5.34 -8.71; N -0.48 3.20 10.53; Ti -0.90 -1.32 -10.96; Ti -0.03 1.54 -10.98; Ti 2.03 -0.57 -10.96; N 3.70 -1.06 10.50; Rh -6.82 0.79 -8.84; N -3.36 2.49 10.49; Ti 3.27 -5.62 9.30; Ti -2.89 0.82 -10.96; Rh -8.09 4.69 -6.55; N -0.03 -4.66 10.46; N 7.40 -3.71 8.04; N 2.84 -3.94 10.48; N 4.53 1.81 10.48; Ti 7.82 -5.39 6.79; Ti -2.07 3.73 -10.96; Ti -3.79 -2.05 -10.97; Ti 7.00 -2.05 9.28; Ti 0.77 4.38 -10.96; Ti 4.11 -2.71 -10.97; Ti 6.16 -4.90 9.30; Rh -6.69 5.49 -8.71; Ti -4.91 2.94 -10.96; N 5.73 -3.23 10.50; Ti -5.79 0.09 -10.97; N 6.60 -0.38 10.50; Rh -8.15 3.19 -8.82; Ti -4.18 5.94 -10.96; Ti 9.06 -4.19 9.29; Ti -7.87 2.22 -10.96; Rh -9.39 5.49 -8.84; Ti -7.14 5.07 -10.96; N 7.82 -5.36 10.49"}, "run_times": ["relaxations with the learned potential PET-MAD, which propose the guest's sites, 3 runs (108 to 187 atoms): 95 to 169 s each on 16 vCPUs (AMD EPYC, Intel Xeon).", "r²SCAN relaxation, 4 runs (108 to 109 atoms): 101 to 615 s each on 8 vCPUs (AMD EPYC, Intel Xeon).", "r²SCAN single point, with a search for lower electronic states, in the DFT code, 3 runs (108 to 187 atoms): 35 to 129 s each on one H200.", "r²SCAN single point, with a search for lower electronic states, in the DFT code, 7 runs (108 to 187 atoms): 342 to 4,200 s each on 16 vCPUs (AMD EPYC, Intel Xeon).", "PBEsol stresses of the perfect crystal, for its lattice, in the DFT code (1 atoms): 6 s on 16 vCPUs (AMD EPYC).", "PBEsol single point, with a search for lower electronic states, in the DFT code, 3 runs (108 to 187 atoms): 22 to 77 s each on one H200.", "PBEsol single point, with a search for lower electronic states, in the DFT code, 3 runs (108 to 188 atoms): 25 to 146 s each on one H100.", "RPBE stresses of the perfect crystal, for its lattice, in the DFT code (1 atoms): 5 s on 16 vCPUs (AMD EPYC).", "RPBE single point, with a search for lower electronic states, in the DFT code, 3 runs (108 to 187 atoms): 22 to 74 s each on one H200.", "r²SCAN relaxation (187 atoms): 13 s on one H200.", "r²SCAN relaxation, 8 runs (187 atoms): 244 to 493 s each on 16 vCPUs (AMD EPYC 9755, Intel Xeon, Intel Xeon 6975P-C, Intel Xeon Platinum 8375C).", "r²SCAN single point, with a search for lower electronic states, in the DFT code, in which at least one calculation stopped for want of memory: 127 s on 16 vCPUs (Intel Xeon).", "r²SCAN single point, with a search for lower electronic states, in the DFT code (187 atoms): 1,092 s on 32 vCPUs (Intel Xeon).", "PBEsol single point, with a search for lower electronic states, in the DFT code (187 atoms): 1,603 s on 16 vCPUs (Intel Xeon).", "RPBE single point, with a search for lower electronic states, in the DFT code (187 atoms): 830 s on 16 vCPUs (Intel Xeon).", "r²SCAN relaxation, 2 runs (187 atoms): 56 to 62 s each on one H100.", "r²SCAN relaxation, in which at least one calculation stopped for want of memory, 3 runs: 487 to 1,455 s each on 16 vCPUs (AMD EPYC 9R45, Intel Xeon).", "r²SCAN relaxation, 2 runs (187 to 188 atoms): 1,084 to 1,898 s each on 32 vCPUs (AMD EPYC, Intel Xeon).", "r²SCAN single point, with a search for lower electronic states, in the DFT code, 2 runs (187 to 188 atoms): 89 to 129 s each on one H100.", "RPBE single point, with a search for lower electronic states, in the DFT code, 3 runs (187 to 188 atoms): 60 to 137 s each on one H100."]}